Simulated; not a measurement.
{"formula": "BaV8O21", "space_group": "P-1", "property": "point defect", "of": {"defect": "F on O's site", "site": ["O", "2i", 0.321, 0.6861, 0.7428]}, "method": {"name": "HSE06 supercell at one k-point, with the atoms held where r²SCAN left them after a search in PBEsol, and corrected for its size", "program": "VASP 6.6.1, with our DFT code for the band gap and the permittivities, and pydefect 0.10.1 for the correction"}, "notes": ["Charges from +1 to −1 were calculated, in a supercell of 120 atoms whose images lie 9.2 Å apart. There, at one mean-value k-point, away from Γ, VASP relaxed 13 defect structures with PBEsol, and then, with r²SCAN, the best at each charge that the defect held. A relaxation stops, often at its first step in the second functional, once it is predicted to gain under 4 meV more in the first or 8 meV in the second, and that gain is counted. One that runs out of steps may have up to 50 meV left. The size correction (after Kumagai and Oba) uses a static permittivity of 13 to 31 by axis. Of three sites it is on the one that is lowest at a charge of +1, by 0.74 and 0.80 eV in PBEsol. Its other charges were started only there, and on another site its levels may differ. Of the 22 sites that O has, only three were calculated.", "But for a few atoms, the crystal's cell is nearly 2 copies of a smaller one. The smaller cell's bands and phonon branches are folded into this one's zone, so a gap may be direct, or a state or mode lie at Γ, only by that folding.", "Only the nearest neighbours are listed, so longer bonds may be left out.", "In such a compound of V, HSE06's gap may be too wide as well as too narrow, and the levels' depths err with it.", "The remaining notes are on the crystal's structure and ground state.", "The gap in r²SCAN is typically 20 to 30% too narrow, by our tests."], "caution": "Some of these results are doubtful; see the notes after them.", "values": {"host_band_gap_eV": 2.41, "stable_charges": [1, 0], "further_charges_may_be_stable": true, "transition_levels": [{"charges": "+1/0", "above_valence_band_eV": null, "below_conduction_band_eV": null}]}, "structure": {"cell": {"a": 7.108, "b": 7.745, "c": 14.863, "alpha": 89.04, "beta": 89.86, "gamma": 76.87}, "sites": [["Ba", "2i", 0.2364, 0.053, 0.689], ["V", "2i", 0.0445, 0.8197, 0.9249], ["V", "2i", 0.083, 0.6637, 0.5214], ["V", "2i", 0.0712, 0.6195, 0.7293], ["V", "2i", 0.1568, 0.3772, 0.9275], ["V", "2i", 0.3426, 0.625, 0.0725], ["V", "2i", 0.4306, 0.3813, 0.269], ["V", "2i", 0.4117, 0.3397, 0.4762], ["V", "2i", 0.4553, 0.1803, 0.0753], ["O", "1a", 0, 0, 0], ["O", "1d", 0.5, 0, 0], ["O", "2i", 0.0249, 0.9098, 0.8264], ["O", "2i", 0.0319, 0.8154, 0.4455], ["O", "2i", 0.0639, 0.7698, 0.6242], ["O", "2i", 0.0959, 0.6111, 0.0335], ["O", "2i", 0.1071, 0.5716, 0.8587], ["O", "2i", 0.1423, 0.4236, 0.4667], ["O", "2i", 0.1325, 0.4251, 0.6878], ["O", "2i", 0.1727, 0.3335, 0.2611], ["O", "2i", 0.1913, 0.2344, 0.0492], ["O", "2i", 0.1931, 0.2236, 0.8555], ["O", "2i", 0.303, 0.7777, 0.1427], ["O", "2i", 0.3086, 0.765, 0.9514], ["O", "2i", 0.321, 0.6861, 0.7428], ["O", "2i", 0.3526, 0.5862, 0.523], ["O", "2i", 0.3907, 0.5706, 0.3123], ["O", "2i", 0.3927, 0.4274, 0.1408], ["O", "2i", 0.4026, 0.3872, 0.9652], ["O", "2i", 0.4324, 0.191, 0.5536], ["O", "2i", 0.4489, 0.2289, 0.3752], ["O", "2i", 0.4837, 0.0892, 0.1734]], "relaxed_in": "r²SCAN", "starting_structure": "a calculated one from the Materials Project"}, "ground_state": {"method": "r²SCAN", "program": "our DFT code", "energy_above_hull_meV_per_atom": 9, "magnetic_order": "none"}, "notes_on_the_results": {"notes": ["VASP then ran HSE06 on three of the defect's structures and on the perfect cell, with the atoms held. Those are the states that were stable in r²SCAN or might become so, and the hybrid hasn't tested any other charge. The valence-band top is the perfect cell's highest level, moved by r²SCAN's step from its k-point to the true top, and the gap of 2.4 eV is HSE06's by our DFT code.", "A carrier is widely spread in the hybrid. In so small a cell its exchange with itself and the size correction then make its level too deep, so that isn't settled.", "As the Fermi level rises through the gap, the defect's charge goes from +1 to 0. (+1/0) isn't settled, and came out 2.12 eV above the valence-band top and 0.30 eV below the conduction-band bottom. No negative state was found to be stable in the gap.", "Counting from the valence-band top, the study from r²SCAN's energies, in the same gap, has (+1/0) shallow, about 0.046 eV from the conduction-band bottom by a hydrogen-like model.", "At a charge of +1, it has 2 V at 1.97 to 2.02 Å, where O had 2 V at 1.73 to 1.97 Å. At a charge of 0, with one unpaired electron and 64% of the atoms' spin on eight V, it has 2 V at 1.97 to 2.01 Å, where O had 2 V at 1.73 to 1.97 Å.", "At a charge of 0, HSE06 leaves a force of 0.9 eV/Å, net of any in the perfect cell, on an atom, so that state might gain up to some tenths of an eV by relaxing. At a charge of 0 a carrier has a wide orbital, which in so small a cell gains up to 0.08 eV too much by exchange with itself, so it may be bound that much less.", "At a charge of −1 the extra electrons spread widely from each of the search's usual starting structures that settled in PBEsol, whose conduction band lies too low. So four distorted starting structures were relaxed again at a k-point where that band lies 0.27 eV higher. None gave a settled structure with those electrons localised in the gap. A DX centre isn't ruled out."], "on_the_method": {"known_error": "Twenty donors' levels were 0.13 eV from measured ones on average, but the eight deeper than 0.1 eV were 0.3 off and the worst 1.2."}}, "run_times": {"this_property": ["Our DFT code, r²SCAN single point (60 atoms, 18 k-points): 47 s on 4 vCPUs (Intel Xeon 6975P-C).", "Our DFT code, HSE06 single point (60 atoms, 12 k-points): 5.7 min on 32 vCPUs (Intel Xeon).", "Our DFT code, r²SCAN single point with band energies (60 atoms, 24 k-points, bands at 4 k-points): 18 s on 16 vCPUs (AMD EPYC).", "Our DFT code, r²SCAN DFPT Γ-point phonons, permittivity and Born charges with their ground state (60 atoms, 32 k-points, further k-points of its own for the field's response): 32 min on 16 vCPUs (AMD EPYC).", "pydefect, finite-size charge corrections, 16 runs: 2 to 4 s each on 4 vCPUs, summing to 43 s.", "Its runs, timed or not, include those on the perfect crystal, and the semilocal search for the defect's structures."]}}